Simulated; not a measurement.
{"material": "Cmcm NbB(010) on Pm-3m CoAl(110)", "family": "joints between two conductors", "design": {"substrate": "CoAl", "film": "NbB", "fit": 1}, "method": "One abrupt interface between two stoichiometric slabs in vacuum, at 0 K, with the film strained to the substrate. Indices are on the axes of each space group's standard setting. Each crystal was relaxed beforehand in r²SCAN+rVV10 in VASP. The learned potential PET-MAD ranked its faces and endings, and with D3 chose the arrangement, and but for magnetic metals and some other magnets set the film's thinning and inner displacements and each slab's far face, which DFT holds as they are. r²SCAN+rVV10 in our DFT code (PAW, 480 eV, dipole correction) relaxed up to 6 Å on each side of the interface, and the same atoms of each slab alone, for up to three pairs of endings. The values are those of the pair with the highest work of separation less the cost of its two cuts, which is the potential's less what the bare slabs gain in DFT.", "check_against_measurements": {"summary": "The works were compared with published values for 30 pairs. The 6 pairs of solid elements, whose values rest on estimated surface energies, were 0.27 J/m² off (root mean square), but the 24 of a metal on a carbide, nitride or boride, mostly measured as liquid drops and then raised by 28% (the median by which the solid metals' calculated surface energies exceed their liquids' measured surface tensions), were 1.3 J/m² too high on average, and their differences hardly beat predicting none (1.15 against 1.26 J/m²). The work functions of 41 faces, nearly all of elements, were 0.31 eV off, and 0.11 eV too low on average. Works between other compounds, and the distance, are unchecked. About a fifth of the library was added after this comparison: most of its magnets, ordered alloys and semimetals, every crystal of over 24 atoms, and those with Pr, Nd or a noble gas.", "properties": {"work of separation": {"bar": "missed, with an error in a change of 1.18 J/m², against a bar of 0.45 and 1.44 for predicting no change", "least_change_taken_as_resolved": "1.45 J/m²"}, "contact potential": {"bar": "missed, with an error in a change of 0.41 eV, against a bar of 0.30 and 0.82 for predicting no change", "least_change_taken_as_resolved": "0.45 eV"}}}, "warnings": ["Nothing tests how far the two crystals would react in time, or whether this interface could be grown. Other faces, endings or oxygen contents can give very different values."], "substrate": {"formula": "CoAl", "space_group": "Pm-3m", "lattice_lengths_A": [2.817, 2.817, 2.817], "face": "(110)", "cells_in_the_ending": 1, "outer_planes_before_relaxing": "CoAl, CoAl at 2.0 Å", "on_the_relaxed_bare_face": "each element's outermost atom lies at a depth of 0.0 Å for Al and 0.2 Å for Co", "bare_work_function_eV": 5.0}, "film": {"formula": "NbB", "space_group": "Cmcm", "lattice_lengths_A": [3.292, 8.725, 3.164], "face": "(010)", "cells_in_the_ending": 1, "outer_planes_before_relaxing": "Nb, B at 0.8 Å, B at 1.8 Å, Nb at 2.5 Å", "on_the_relaxed_bare_face": "each element's outermost atom lies at a depth of 0.0 Å for Nb and 0.8 Å for B", "note": "The lattice lengths are the unstrained crystal's, and the bare levels the strained film's.", "bare_work_function_eV": 4.3}, "fit": "9 cells of NbB(010) on 8 of CoAl(110), with [103] along [1-11], in 89.7 Å² and 204 atoms; the film is strained by −1.2% and −3.1% in the plane and +1.1% along its normal", "values": {"work_of_separation_J_per_m2": 4.37, "shortest_distance_across_A": 2.49, "contact_potential_eV": -0.7}, "standard_errors": {}, "definitions": {"work_of_separation_J_per_m2": "The energy to part the interface into two relaxed slabs, with the film still strained.", "shortest_distance_across_A": "The shortest distance between an atom of the substrate and one of the film.", "contact_potential_eV": "The film's work function less the substrate's, on the bare faces that join."}, "search": ["the learned potential PET-MAD, with D3's dispersion, relaxed 32 placings, and has a work of separation of 4.56 J/m² for this one", "CoAl ends, before relaxing and in one cell of its face, in CoAl, CoAl at 2.0 Å", "NbB ends, before relaxing and in one cell of its face, in Nb, B at 0.8 Å, B at 1.8 Å, Nb at 2.5 Å"], "other_endings": [], "bonding": "shortest distance across 2.49 Å (Nb–Co, the film's atom first); contacts within 1.17 times their covalent radii and 0.7 Å of both atoms' shortest: Nb–Co 11.1 per nm² at 2.49–2.84 Å, Nb–Al 16.7 per nm² at 2.57–3.06 Å", "structure": {"cell_A": [[5.633, 7.966, 0.0], [-5.633, 7.966, 0.0], [0.0, 0.0, 38.4]], "symbols": "Co Al Co Al Co Al Co Al Co Al Co Al Co Al Co Al Co Al Co Al Co Al Co Al Co Al Co Al Co Al Co Al Co Al Co Al Co Al Co Al Co Al Co Al Co Al Co Al Co Al Co Al Co Al Co Al Co Al Co Al Co Al Co Al Co Al Co Al Co Al Co Al Co Al Co Al Co Al Co Al Co Al Co Al Co Al Co Al Co Al Co Al Co Al Co Al Nb B B Nb Nb B B Nb Nb B B Nb Nb B B Nb Nb B B Nb Nb B B Nb Nb B B Nb Nb B B Nb Nb B B Nb Nb B B Nb Nb B B Nb Nb B B Nb Nb B B Nb Nb B B Nb Nb B B Nb Nb B B Nb Nb B B Nb Nb B B Nb Nb B B Nb Nb B B Nb Nb B B Nb Nb B B Nb Nb B B Nb Nb B B Nb Nb B B Nb Nb B B Nb Nb B B Nb", "substrate_atoms": 96, "positions_from_the_learned_potential_A": [[-2.82, 5.98, 7.51], [-1.41, 3.99, 7.35], [2.82, 11.95, 9.44], [-1.41, 5.97, 9.4], [-2.82, 5.97, 11.4], [-1.41, 3.98, 11.39], [2.81, 11.95, 13.36], [-1.39, 5.98, 13.38], [-2.82, 5.97, 15.29], [-1.39, 3.99, 15.32], [-2.79, 3.97, 17.26], [-1.48, 5.96, 17.24], [-2.82, 9.96, 7.51], [-1.41, 7.97, 7.35], [-2.82, 7.97, 9.44], [-1.41, 9.96, 9.4], [-2.82, 9.96, 11.4], [-1.41, 7.97, 11.39], [-2.81, 7.97, 13.38], [-1.41, 9.96, 13.4], [-2.83, 9.96, 15.37], [-1.4, 7.97, 15.41], [-2.85, 7.96, 17.42], [-1.41, 9.96, 17.31], [0.0, 1.99, 7.51], [-4.22, 7.97, 7.35], [0.0, 15.93, 9.44], [-4.22, 9.96, 9.4], [0.0, 1.99, 11.4], [-4.23, 7.97, 11.39], [-5.63, 7.97, 13.36], [-4.21, 9.96, 13.36], [0.04, 2.0, 15.29], [-4.21, 7.97, 15.37], [5.6, 7.98, 17.27], [1.33, 1.95, 17.47], [0.0, 5.98, 7.51], [1.41, 3.99, 7.35], [0.0, 3.98, 9.44], [1.41, 5.97, 9.4], [0.0, 5.97, 11.4], [1.41, 3.98, 11.39], [0.02, 3.98, 13.38], [1.41, 5.97, 13.39], [0.03, 5.98, 15.38], [1.41, 3.99, 15.46], [-0.05, 3.98, 17.42], [1.41, 5.97, 17.62], [0.0, 9.96, 7.51], [1.41, 7.97, 7.35], [0.0, 7.97, 9.44], [1.41, 9.96, 9.4], [0.0, 9.96, 11.4], [1.41, 7.97, 11.39], [0.0, 7.96, 13.4], [1.39, 9.96, 13.36], [0.01, 9.96, 15.37], [1.4, 7.96, 15.46], [0.01, 7.99, 17.51], [1.49, 9.99, 17.46], [0.0, 13.94, 7.51], [1.41, 11.95, 7.35], [0.0, 11.95, 9.44], [1.41, 13.94, 9.4], [0.0, 13.94, 11.4], [1.41, 11.95, 11.39], [-0.01, 11.95, 13.38], [1.41, 13.94, 13.35], [0.01, 13.95, 15.29], [1.39, 11.94, 15.36], [0.03, 11.96, 17.42], [1.41, 13.94, 17.27], [2.82, 5.98, 7.51], [-1.41, 11.95, 7.35], [-2.82, 11.95, 9.44], [-1.41, 13.94, 9.4], [2.82, 5.97, 11.4], [-1.41, 11.95, 11.39], [2.81, 3.98, 13.4], [4.21, 5.97, 13.38], [2.79, 5.97, 15.38], [-1.41, 11.95, 15.41], [-2.83, 11.93, 17.51], [-1.34, 13.96, 17.23], [2.82, 9.96, 7.51], [4.23, 7.97, 7.35], [2.82, 7.97, 9.44], [4.22, 9.96, 9.4], [2.82, 9.96, 11.4], [4.22, 7.97, 11.39], [2.8, 7.97, 13.38], [4.22, 9.96, 13.36], [2.78, 9.95, 15.29], [4.21, 7.96, 15.31], [2.87, 7.96, 17.41], [4.22, 9.96, 17.09], [-0.14, 2.87, 31.05], [-0.45, 0.66, 30.26], [0.8, 1.54, 29.31], [-1.39, 1.99, 28.52], [0.8, 1.55, 26.69], [-5.15, 7.3, 25.91], [-0.14, 2.87, 24.9], [-0.45, 0.66, 24.12], [-0.15, 2.87, 22.27], [-0.44, 0.65, 21.46], [0.81, 1.55, 20.54], [-5.14, 7.32, 19.6], [-3.9, 8.18, 31.05], [-4.21, 5.97, 30.26], [-2.96, 6.86, 29.31], [-5.15, 7.3, 28.52], [-2.96, 6.86, 26.69], [-3.27, 4.65, 25.91], [-3.89, 8.19, 24.9], [-4.21, 5.97, 24.12], [-3.9, 8.18, 22.28], [-4.21, 5.97, 21.45], [-2.95, 6.85, 20.57], [-3.27, 4.63, 19.6], [-2.02, 5.53, 31.05], [-2.33, 3.31, 30.26], [-1.08, 4.2, 29.31], [-3.27, 4.64, 28.52], [-1.08, 4.2, 26.69], [-1.39, 1.99, 25.91], [-2.02, 5.53, 24.9], [-2.33, 3.32, 24.12], [-2.03, 5.52, 22.29], [-2.34, 3.32, 21.46], [-1.09, 4.2, 20.57], [-1.39, 1.99, 19.64], [2.99, 9.07, 31.05], [2.68, 6.85, 30.26], [3.93, 7.74, 29.31], [1.74, 8.18, 28.52], [3.93, 7.74, 26.69], [3.62, 5.53, 25.91], [2.99, 9.07, 24.9], [2.68, 6.86, 24.12], [2.99, 9.08, 22.27], [2.67, 6.86, 21.49], [3.93, 7.74, 20.57], [3.59, 5.52, 19.7], [-0.77, 14.38, 31.05], [-1.08, 12.16, 30.26], [0.17, 13.05, 29.31], [3.62, 5.53, 28.52], [0.17, 13.05, 26.69], [-0.14, 10.84, 25.91], [-0.77, 14.38, 24.9], [-1.08, 12.17, 24.13], [-0.76, 14.38, 22.28], [-1.07, 12.16, 21.49], [0.16, 13.06, 20.57], [-0.18, 10.82, 19.67], [1.11, 11.72, 31.05], [0.8, 9.51, 30.26], [2.05, 10.4, 29.31], [-0.14, 10.84, 28.52], [2.05, 10.4, 26.69], [1.74, 8.19, 25.91], [1.11, 11.73, 24.9], [0.8, 9.51, 24.12], [1.11, 11.72, 22.28], [0.8, 9.51, 21.49], [2.04, 10.39, 20.54], [1.72, 8.16, 19.67], [2.36, 4.64, 31.05], [-3.58, 10.39, 30.26], [-2.33, 11.28, 29.31], [1.11, 3.76, 28.52], [-2.33, 11.28, 26.69], [-2.64, 9.07, 25.91], [2.36, 4.64, 24.9], [-3.58, 10.4, 24.12], [2.37, 4.65, 22.29], [-3.58, 10.4, 21.49], [-2.32, 11.28, 20.6], [-2.61, 9.08, 19.67], [-1.39, 9.95, 31.05], [-1.7, 7.74, 30.26], [-0.45, 8.63, 29.31], [-2.64, 9.07, 28.52], [-0.45, 8.63, 26.69], [-0.77, 6.42, 25.91], [-1.39, 9.96, 24.9], [-1.71, 7.74, 24.13], [-1.39, 9.95, 22.31], [-1.72, 7.74, 21.5], [-0.46, 8.62, 20.6], [-0.74, 6.42, 19.71], [0.48, 7.3, 31.05], [0.17, 5.08, 30.26], [1.42, 5.97, 29.31], [-0.76, 6.41, 28.52], [1.43, 5.97, 26.69], [1.11, 3.76, 25.91], [0.49, 7.3, 24.9], [0.17, 5.09, 24.12], [0.48, 7.29, 22.29], [0.17, 5.08, 21.49], [1.42, 5.97, 20.55], [1.12, 3.79, 19.67]], "relaxed_positions_A": [[-2.82, 5.98, 7.51], [-1.41, 3.99, 7.35], [2.82, 11.95, 9.44], [-1.41, 5.97, 9.4], [-2.82, 5.97, 11.4], [-1.41, 3.98, 11.39], [2.81, 11.95, 13.38], [-1.39, 5.98, 13.38], [-2.82, 5.97, 15.32], [-1.39, 3.99, 15.34], [-2.77, 3.99, 17.3], [-1.46, 5.97, 17.26], [-2.82, 9.96, 7.51], [-1.41, 7.97, 7.35], [-2.82, 7.97, 9.44], [-1.41, 9.96, 9.4], [-2.82, 9.96, 11.4], [-1.41, 7.97, 11.39], [-2.81, 7.97, 13.4], [-1.41, 9.96, 13.4], [-2.83, 9.96, 15.39], [-1.4, 7.97, 15.43], [-2.85, 7.96, 17.44], [-1.41, 9.96, 17.33], [0.0, 1.99, 7.51], [-4.22, 7.97, 7.35], [0.0, 15.93, 9.44], [-4.22, 9.96, 9.4], [0.0, 1.99, 11.4], [-4.23, 7.97, 11.39], [-5.63, 7.97, 13.38], [-4.21, 9.96, 13.37], [0.03, 2.0, 15.31], [-4.22, 7.97, 15.39], [5.59, 7.95, 17.3], [1.31, 1.94, 17.51], [0.0, 5.98, 7.51], [1.41, 3.99, 7.35], [0.0, 3.98, 9.44], [1.41, 5.97, 9.4], [0.0, 5.97, 11.4], [1.41, 3.98, 11.39], [0.02, 3.99, 13.39], [1.41, 5.97, 13.39], [0.03, 5.98, 15.39], [1.41, 3.98, 15.48], [-0.04, 3.99, 17.44], [1.41, 5.97, 17.64], [0.0, 9.96, 7.51], [1.41, 7.97, 7.35], [0.0, 7.97, 9.44], [1.41, 9.96, 9.4], [0.0, 9.96, 11.4], [1.41, 7.97, 11.39], [0.0, 7.96, 13.41], [1.39, 9.95, 13.37], [0.02, 9.95, 15.39], [1.4, 7.96, 15.47], [0.04, 8.0, 17.54], [1.51, 10.01, 17.5], [0.0, 13.94, 7.51], [1.41, 11.95, 7.35], [0.0, 11.95, 9.44], [1.41, 13.94, 9.4], [0.0, 13.94, 11.4], [1.41, 11.95, 11.39], [-0.01, 11.95, 13.4], [1.41, 13.94, 13.36], [0.01, 13.94, 15.32], [1.4, 11.94, 15.39], [0.03, 11.95, 17.44], [1.41, 13.94, 17.31], [2.82, 5.98, 7.51], [-1.41, 11.95, 7.35], [-2.82, 11.95, 9.44], [-1.41, 13.94, 9.4], [2.82, 5.97, 11.4], [-1.41, 11.95, 11.39], [2.81, 3.98, 13.41], [4.21, 5.97, 13.38], [2.79, 5.97, 15.39], [-1.41, 11.94, 15.43], [-2.85, 11.91, 17.54], [-1.36, 13.94, 17.25], [2.82, 9.96, 7.51], [4.23, 7.97, 7.35], [2.82, 7.97, 9.44], [4.22, 9.96, 9.4], [2.82, 9.96, 11.4], [4.22, 7.97, 11.39], [2.8, 7.96, 13.39], [4.23, 9.96, 13.36], [2.79, 9.95, 15.31], [4.21, 7.96, 15.33], [2.86, 7.96, 17.44], [4.22, 9.96, 17.12], [-0.14, 2.87, 31.13], [-0.46, 0.66, 30.34], [0.8, 1.55, 29.38], [-1.39, 1.99, 28.59], [0.8, 1.55, 26.76], [-5.15, 7.3, 25.98], [-0.14, 2.88, 24.97], [-0.45, 0.67, 24.2], [-0.14, 2.87, 22.33], [-0.44, 0.66, 21.5], [0.8, 1.56, 20.59], [-5.14, 7.31, 19.65], [-3.9, 8.18, 31.13], [-4.21, 5.97, 30.34], [-2.96, 6.86, 29.38], [-5.15, 7.3, 28.59], [-2.96, 6.86, 26.76], [-3.27, 4.65, 25.98], [-3.9, 8.19, 24.97], [-4.21, 5.97, 24.2], [-3.89, 8.19, 22.32], [-4.21, 5.97, 21.5], [-2.96, 6.85, 20.61], [-3.28, 4.65, 19.65], [-2.02, 5.53, 31.13], [-2.33, 3.31, 30.34], [-1.08, 4.2, 29.38], [-3.27, 4.64, 28.59], [-1.08, 4.2, 26.76], [-1.39, 1.99, 25.98], [-2.02, 5.53, 24.97], [-2.33, 3.32, 24.2], [-2.03, 5.53, 22.34], [-2.35, 3.33, 21.5], [-1.09, 4.2, 20.61], [-1.39, 1.99, 19.69], [2.98, 9.07, 31.13], [2.67, 6.86, 30.34], [3.93, 7.74, 29.38], [1.74, 8.18, 28.59], [3.93, 7.74, 26.76], [3.61, 5.53, 25.98], [2.99, 9.07, 24.97], [2.68, 6.86, 24.2], [2.99, 9.08, 22.33], [2.67, 6.87, 21.54], [3.93, 7.74, 20.61], [3.59, 5.54, 19.75], [-0.77, 14.38, 31.13], [-1.08, 12.17, 30.34], [0.17, 13.05, 29.38], [3.61, 5.53, 28.59], [0.17, 13.06, 26.76], [-0.14, 10.84, 25.98], [-0.77, 14.38, 24.97], [-1.08, 12.17, 24.21], [-0.76, 14.39, 22.34], [-1.07, 12.17, 21.53], [0.17, 13.06, 20.6], [-0.18, 10.81, 19.69], [1.11, 11.72, 31.13], [0.8, 9.51, 30.34], [2.05, 10.4, 29.38], [-0.14, 10.84, 28.59], [2.05, 10.4, 26.76], [1.73, 8.19, 25.98], [1.11, 11.73, 24.97], [0.8, 9.51, 24.2], [1.1, 11.73, 22.32], [0.79, 9.51, 21.53], [2.04, 10.39, 20.59], [1.71, 8.16, 19.72], [2.36, 4.64, 31.13], [-3.59, 10.4, 30.34], [-2.33, 11.28, 29.38], [1.11, 3.76, 28.59], [-2.33, 11.29, 26.76], [-2.65, 9.07, 25.98], [2.36, 4.65, 24.97], [-3.59, 10.4, 24.2], [2.37, 4.65, 22.35], [-3.58, 10.41, 21.53], [-2.32, 11.29, 20.64], [-2.61, 9.11, 19.69], [-1.4, 9.95, 31.13], [-1.71, 7.74, 30.34], [-0.46, 8.63, 29.38], [-2.65, 9.07, 28.59], [-0.46, 8.63, 26.76], [-0.77, 6.42, 25.98], [-1.39, 9.96, 24.97], [-1.71, 7.74, 24.21], [-1.39, 9.96, 22.36], [-1.72, 7.74, 21.53], [-0.47, 8.63, 20.64], [-0.75, 6.41, 19.75], [0.48, 7.3, 31.13], [0.17, 5.08, 30.34], [1.42, 5.97, 29.38], [-0.77, 6.41, 28.59], [1.42, 5.97, 26.76], [1.11, 3.76, 25.98], [0.48, 7.3, 24.97], [0.17, 5.09, 24.2], [0.47, 7.3, 22.35], [0.17, 5.07, 21.54], [1.42, 5.97, 20.62], [1.13, 3.79, 19.72]], "largest_force_eV_per_A": 0.024}, "run_times": ["structure search with the learned potential PET-MAD and D3 (204 atoms): 129 s on 16 vCPUs (AMD EPYC).", "r²SCAN+rVV10 relaxation of a slab in our DFT code, 3 runs (96 to 204 atoms): 61 to 403 s each on 16 vCPUs (AMD EPYC, Intel Xeon).", "r²SCAN+rVV10 single point of a slab in our DFT code, 3 runs (96 to 204 atoms): 58 to 687 s each on 16 vCPUs (AMD EPYC, Intel Xeon)."]}